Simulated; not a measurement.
{"film": "amorphous CaMgSi₂O₆", "guest": "Li", "method": "Plane-wave PAW DFT in our DFT code, at Γ, in fixed periodic cells with one added atom of the guest. Many starts were proposed by a learned potential, and r²SCAN found every structure here, with a cutoff of 330 eV, coarse grids and a held total spin. Energies are single points at those structures, with a free spin and the program's search for lower electronic states, in r²SCAN, r²SCAN+rVV10 and PBEsol at 570 eV, and in HSE06 and DD-PBE0 at 510 eV. (The cutoffs are smooth, and the program's warnings quote their upper ends, 10% higher.) Another method may prefer another site, spin or path than r²SCAN's. DD-PBE0 is PBE0 with 1/ε∞ of exact exchange, here 0.38. A full shell with a wide gap was tested for a magnetic state only in r²SCAN. There is no spin–orbit coupling, and no thermal or zero-point term. A cell's highest filled and lowest empty Kohn–Sham levels are given where they lie at the guest, shifted for its images, which can put them outside the gap.", "cells": "The film is modelled by 6 periodic cells, with no surface, which were chosen from 8 for a low energy, a wide gap and few dangling bonds. First the learned potential PET-MAD-S 1.6 quenched them from the melt at a median rate of about 70 K/ps, with springs to keep hot anions from pairing. r²SCAN, in an earlier build of our DFT code, then aged each by keeping whichever of over 100 local disturbances lowered it, and r²SCAN+rVV10 relaxed it to zero stress. This record uses 2 of them.", "check_against_measurements": "We found no measured energy of solution or charge level to check these against. Ten ions' bonds in silica, two silicate glasses and As₂Se₃ were a mean of 3.7% from those in X-ray absorption, and mostly too long, which missed our mark of 3%. The measured ions have compensating charges nearby, which these lack, and six are in a glass of another composition.", "known_errors": "Cells scatter by a median 0.14 eV, and in 10 trials another seed's first search moved the stablest energy by a mean of 0.15 eV (each about 6% of a typical one), and at worst by 0.65 eV. In cells four times as large, 9 energies at charge +1 moved by a mean of 0.02 eV (about 1%), 16 at +2 by 0.10 eV (2%), and 10 at higher charges by 0.25 eV (5%), and at worst by 0.53 eV. About a tenth of charged sites have a potential that is centred away from the guest, and can be further off. VASP's r²SCAN, at the same structures, differed from 21 energies of solution by a mean of 0.04 eV (1.5%). A search twice as hard found a site over 0.1 eV lower for 16 of 81 charges, and ended that much higher for 3. Real films have rarer and deeper sites, and other defects, than a few small cells do, and their density may differ.", "film_alone": {"atoms_in_a_cell": {"Ca": 11, "Mg": 11, "O": 66, "Si": 22}, "density_g_per_cm3": 2.88, "r²SCAN_permittivity_at_Γ_as_a_median_of_three_cells": {"static": 7.91, "optical": 2.63}, "gap_at_Γ_eV": {"r²SCAN": 4.8, "r²SCAN+rVV10": 4.7, "PBEsol": 4.13, "HSE06": 5.9, "DD-PBE0": 7.95}}, "definitions": "An energy of solution is that of moving one atom from its own crystal (bcc Li, relaxed in each semilocal method on a dense mesh), or from the vacuum, to the lowest site found in a cell. Any electrons go to or from the middle of that method's gap. A real contact sets another Fermi level, and each eV higher adds the charge × 1 eV, so a negative energy needn't mean that the metal dissolves. A charge is the whole cell's, and needn't be the guest's oxidation state. Its images are corrected by Kumagai and Oba's scheme. Charges from 0 to +1 were tried. A learned potential relaxed over 100 starts in a cell, in its voids and its bonds, and at each charge r²SCAN relaxed the lowest few and some others. The guest replaces no atom, so a slow reaction with the film could end lower. A charge has values only if r²SCAN leaves no loose electron, hole or spin in the film in at least half of the cells, though the film's own bonds may take up or give a pair of electrons. A level under 0 or over the gap lies in a band. Two of the film's atoms count as bonded up to 0.33 Å over their covalent radii's sum, unless both are Si, Ge, B or P and they share two or more N, O or C neighbours. A bond is listed as broken or made only if their distance also changes by over 0.5 Å, and a metal's contacts with metals, Si or Ge aren't listed.", "stablest_charge_at_mid-gap": {"r²SCAN": "+1", "r²SCAN+rVV10": "+1", "PBEsol": "+1", "HSE06": "+1", "DD-PBE0": "+1"}, "its_mean_energy_of_solution_eV": {"from_its_crystal": {"r²SCAN": -2.08, "r²SCAN+rVV10": -2.17, "PBEsol": -2.01}, "from_the_free_atom": {"r²SCAN": -3.65, "r²SCAN+rVV10": -3.79, "PBEsol": -3.69, "HSE06": -3.84, "DD-PBE0": -4.08}}, "references'_moments_μB": {"the_free_atom": 1.0}, "methods_agree_on": {"the_sign_from_its_crystal": true, "the_sign_from_the_free_atom": true}, "by_charge": {"+1": {"mean_from_its_crystal_eV": {"r²SCAN": -2.08, "r²SCAN+rVV10": -2.17, "PBEsol": -2.01}, "mean_from_the_free_atom_eV": {"r²SCAN": -3.65, "r²SCAN+rVV10": -3.79, "PBEsol": -3.69, "HSE06": -3.84, "DD-PBE0": -4.08}, "r²SCAN_lowest_sites": {"cell 1": {"from_its_crystal_eV": -2.24, "charge_correction_in_that_eV": 0.24, "film's_bonds_changed": {"broken": {"Ca–O": 3, "Mg–O": 1}, "made": {"Ca–O": 2}}, "neighbours_Å": "O 1.96, O 1.98, O 2.08, O 2.33", "guest's_Bader_charge_e": 0.91, "cell's_moment_μB": 0, "atoms_within_3.6_Å_of_the_guest_xyz": "O 0.34 -0.02 1.92; O -0.81 0.98 -1.52; O -0.11 -2.07 -0.17; O 1.85 1.41 -0.14; Si -0.45 -2.31 -1.71; Ca 1.54 -2.03 1.44; Si -0.99 0.43 2.73; O 2.72 -1.14 -0.32; Si 2.94 0.40 -0.74; Ca 0.19 2.90 -0.95; Si -1.53 0.21 -2.68; O -1.71 -1.38 -2.30; O -1.75 1.72 2.08; Ca 1.93 1.83 2.11; O 0.34 3.21 1.31; O 0.80 -2.05 -2.73"}, "cell 2": {"from_its_crystal_eV": -1.92, "charge_correction_in_that_eV": 0.24, "film's_bonds_changed": "none", "neighbours_Å": "O 1.94, O 2.09, O 2.15, O 2.34, O 2.40", "guest's_Bader_charge_e": 0.91, "cell's_moment_μB": 0, "atoms_within_3.6_Å_of_the_guest_xyz": "O 1.62 0.87 -0.60; O -0.20 1.87 0.92; O -0.96 -0.44 1.88; O -0.45 -2.27 0.30; O -0.48 0.16 -2.34; Si 1.14 2.24 0.09; Si -1.74 -1.67 1.11; Mg 1.56 0.29 -2.48; O -2.83 -1.19 0.08; Si 0.08 -0.78 3.12; O 1.24 -1.77 2.51; Ca -3.13 0.52 -1.36; Mg -0.33 2.16 2.84"}}}}, "charges_with_no_value": {"0": "In r²SCAN an electron lies in the film, away from the guest, in most or all of the cells."}, "run_times": ["the guest's starting places, by geometry alone, 2 runs: 10 to 38 s each on 4 vCPUs (Intel Xeon).", "relaxations with a learned potential, and not DFT, 8 runs (111 atoms): 4 to 42 s each on one shared H100.", "relaxations at each charge, in r²SCAN at the searches' cutoff, in our DFT code, 2 runs (111 atoms): 434 to 508 s each on 8 vCPUs (AMD EPYC).", "single points in r²SCAN, then r²SCAN+rVV10, then PBEsol, with the search for lower states, in our DFT code, 4 runs (110 to 111 atoms): 50 to 285 s each on 8 vCPUs (AMD EPYC, Intel Xeon).", "single points in HSE06, then DD-PBE0, with the search for lower states, in our DFT code, 2 runs (110 atoms): 20 to 23 s each on one H200.", "single points in HSE06, then DD-PBE0, with the search for lower states, in our DFT code, 2 runs (111 atoms): 16 s each on one H100.", "relaxations of the film with the guest taken out, in r²SCAN at the searches' cutoff, in our DFT code, 2 runs (110 atoms): 37 to 54 s each on 4 vCPUs (AMD EPYC, AMD EPYC 9755).", "single points in r²SCAN, with the search for lower states, in our DFT code (110 atoms): 31 s on 8 vCPUs (AMD EPYC).", "the free atom in r²SCAN, in our DFT code (1 atoms): 29 s on 8 vCPUs (AMD EPYC).", "the free atom in r²SCAN+rVV10, in our DFT code (1 atoms): 35 s on 8 vCPUs (AMD EPYC).", "the free atom in PBEsol, in our DFT code (1 atoms): 17 s on 8 vCPUs (AMD EPYC).", "the free atom in HSE06, in our DFT code (1 atoms): 22 s on 8 vCPUs (AMD EPYC).", "the free atom in DD-PBE0, in our DFT code (1 atoms): 64 s on 8 vCPUs (Intel Xeon).", "the guest's own crystal, relaxed in r²SCAN, in our DFT code (1 atoms): 8 s on 8 vCPUs (AMD EPYC).", "the guest's own crystal, relaxed in r²SCAN+rVV10, in our DFT code (1 atoms): 10 s on 8 vCPUs (AMD EPYC).", "the guest's own crystal, relaxed in PBEsol, in our DFT code (1 atoms): 7 s on 8 vCPUs (AMD EPYC)."]}